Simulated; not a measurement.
{"formula": "RbNa2BS3", "space_group": "Pmmn", "property": "orbital make-up of the electronic states", "method": {"name": "r²SCAN+rVV10, with Löwdin's projections of the states", "program": "our DFT code", "known_error": "In our tests on 61 crystals, our DFT code and VASP agreed within 0.05 eV on a centre and 1 point on a share nine times in ten, but another choice of orbitals often changes a share by 10 to 60% of itself, and typically moves a centre by 0.1 eV, or by 0.3 for an early metal's d and 0.7 for a metal's p."}, "notes": ["Our DFT code projects the states on free atoms' orbitals, made orthogonal by Löwdin's method, and our own script averages over energy, so counts and shares are approximate.", "A shell's centre is the mean energy of the middle 80% of its filled states, over all its element's atoms, and its marks are the means around their 10% and 90% points. Its count includes its share of the bonds, so a formally empty shell has one too.", "Energies are from the valence-band top, and states are counted down to −17 eV. A shell may have gaps between its marks, so its centre is a mean and needn't be a level. Weight in a distant band can pull a mark far out, and the centre too.", "The shares of the highest filled and the lowest empty state are means over any states that are degenerate with them. Those within 0.3 eV can differ, since a flatter band nearby can outweigh that state.", "The rest of the states lies in shells that aren't named, such as most elements' outer s, or in no orbital, as between the atoms. Most metals' empty p shells aren't projected on, so their neighbours' counts and shares take in part of that weight.", "These states are calculated without spin–orbit coupling, which would split Rb 4p.", "The remaining notes are on the crystal's structure and ground state.", "The gap in r²SCAN+rVV10 is typically 20 to 30% too narrow, by our tests."], "structure": {"origin_choice": 2, "cell": {"a": 6.878, "b": 7.256, "c": 6.741}, "sites": [["Rb", "2a", 0.25, 0.25, 0.0807], ["Na", "4e", 0.25, 0.53, 0.6203], ["B", "2b", 0.25, 0.75, 0.2201], ["S", "2b", 0.25, 0.75, 0.9511], ["S", "4f", 0.5219, 0.25, 0.6393]], "relaxed_in": "r²SCAN+rVV10", "starting_structure": "a calculated one, made by putting other elements into a structure from the Materials Project or the Crystallography Open Database and relaxing it with the learned potential PET-OMat"}, "values": {"filled_shells": {"Rb 4p": {"electrons_per_atom": 6.0, "centre_eV": -10.83, "lower_mark_eV": -10.9, "upper_mark_eV": -10.7}, "B 2p": {"electrons_per_atom": 2.3, "centre_eV": null, "lower_mark_eV": null, "upper_mark_eV": -3.1}, "S 3p": {"electrons_per_atom": 4.9, "centre_eV": -2.11, "lower_mark_eV": -4.9, "upper_mark_eV": -0.6}}, "shares_within_0.3_eV_of_the_valence_band_top_percent": {"S 3p": 98, "the rest": 2}, "shares_within_0.3_eV_of_the_conduction_band_bottom_percent": {"B 2p": 52, "S 3p": 19, "the rest": 29}, "shares_of_the_highest_filled_state_percent": {"S 3p": 99, "the rest": 1}, "shares_of_the_lowest_empty_state_percent": {"B 2p": 57, "S 3p": 14, "the rest": 29}}, "ground_state": {"method": "r²SCAN+rVV10", "program": "our DFT code", "energy_above_hull_meV_per_atom": 12, "magnetic_order": "none"}, "notes_on_the_results": {"notes": ["Part of B 2p lies far down, among the s bands, which pull its lower mark down to −12.2 eV, and can pull its centre too, which comes out at −6.33 eV, so neither is given as a value.", "The highest energy at which Rb 4p holds most of the states is −10.66 eV, and the next band begins 4.40 eV above that."]}, "run_times": {"this_property": ["Our DFT code, r²SCAN+rVV10 single point with density of states (14 atoms, 4×4×4 k-mesh, 576-point k-mesh for the density of states): 13 s on 16 vCPUs (AMD EPYC)."]}}